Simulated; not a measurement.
{"formula": "YF3", "space_group": "Pnma", "property": "relaxed structure and ground state", "method": {"name": "B3LYP", "program": "dft", "in_general": "The crystal is relaxed with density functional theory in a plane-wave PAW code, using B3LYP, a hybrid functional that was fitted to molecules, with a fifth of exact exchange, with spin. DFT starts from a learned potential's guess (PET-MAD or PET-OMat) where that lies near the starting structure, and from the starting structure too where the guess goes far. A few collinear magnetic orders are tried wherever a moment survives, and the relaxation keeps the starting symmetry unless such an order lowers it. All this is at 0 K, for perfectly ordered crystals, without zero-point energy, spin–orbit coupling, a Hubbard U or long-range dispersion forces. Here r²SCAN relaxes each crystal first and searches its magnetic orders. B3LYP then relaxes it again on a coarser k-mesh, and its energy is corrected to the usual mesh by the change that r²SCAN shows between the two. In HSE06, where we tested it, that leaves an error of about 2 meV per atom in an insulator, and up to 20 in a metal. Where both functionals give a crystal no moments and a gap of over 0.15 eV, and r²SCAN shows that the coarser mesh displaces its structure, that is corrected in the same way."}, "values": {"volume_Å3_per_atom": 12.86, "density_g_per_cm3": 4.71, "formation_energy_eV_per_atom": -4.493, "band_gap_eV": 10.1, "least_direct_gap_eV": 10.11, "magnetic_order": "none"}, "structure": {"cell": {"a": 6.207, "b": 6.907, "c": 4.799}, "sites": [["Y", "4c", 0.1365, 0.25, 0.0377], ["F", "4c", 0.4634, 0.25, 0.8665], ["F", "8d", 0.16, 0.5642, 0.8472]], "relaxed_in": "B3LYP", "starting_structure": "a measured one from the Crystallography Open Database", "before_relaxation": {"space_group": "Pnma", "cell": {"a": 6.353, "b": 6.85, "c": 4.393}, "sites": [["Y", "4c", 0.134, 0.25, 0.059], ["F", "4c", 0.472, 0.25, 0.899], ["F", "8d", 0.165, 0.56, 0.863]]}}, "measured": ["Measured at an unlisted temperature: a = 6.353 Å, b = 6.850 Å and c = 4.393 Å (Zalkin and Templeton, Journal of the American Chemical Society 75, 2453, 1953; COD 4124705). The relaxed volume is 7.6% larger. In the measured cell, the relaxed fractional coordinates put every atom within 0.16 Å of its measured place."], "notes_on_the_results": {"notes": ["Relaxed YF₃: space group Pnma, 16 atoms in the primitive cell, 12.86 Å³ per atom, 4.71 g/cm³", "Neighbours: Y has 8 F at 2.19 to 2.36 Å [1 more F at 3.05 Å]. F1 has 2 Y at 2.19 and 2.22 Å (141° apart). F2 has 3 Y (1 at 2.31, 1 at 2.33 and 1 at 2.36 Å). The shortest Y–Y distance is 3.71 Å.", "Formation energy: −4.493 eV per atom, from hcp Y (space group P6_3/mmc, antiferromagnetic in the lowest state that our search found in B3LYP, unlike the real metal) and F₂ molecules.", "Magnetism: no moments.", "r²SCAN had relaxed the crystal to 11.97 Å³ per atom.", "Band gap (B3LYP): 10.10 eV, indirect, from the zone-boundary point k = (0, 0, 0.5) to Γ. The least direct gap is 10.11 eV, at Γ. On this structure r²SCAN's gap is 8.38 eV, and its least direct gap is 8.41 eV. Here k is in the reciprocal axes of the conventional cell."]}, "run_times": {"this_calculation": ["r²SCAN single point, 4 runs (16 atoms): from 6 s (48 k-points, spin-polarised) to 17 s (192 k-points) on 4 vCPUs, summing to 44 s.", "r²SCAN relaxation (16 atoms, 48 k-points, 5 steps): 7 s on 4 vCPUs (AMD EPYC).", "B3LYP relaxation, 2 runs (16 atoms, 16 k-points): 14 s (2 steps) and 25 s (8 steps) on 16 vCPUs (AMD EPYC).", "r²SCAN single point with band energies (16 atoms, 48 k-points, bands at 78 k-points): 4 s on 16 vCPUs (AMD EPYC).", "r²SCAN single point with band energies (16 atoms, 48 k-points, bands at 17 k-points): 9 s on 4 vCPUs (Intel Xeon).", "B3LYP single point with band energies (16 atoms, 36 k-points, bands at 1 k-point): 10 s on 16 vCPUs (AMD EPYC).", "Together these used 18 vCPU-minutes."]}}